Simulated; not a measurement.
{"formula": "Cs2PdSe8", "space_group": "I4_1/acd", "property": "a calculation that gave no result", "of": "a U for most anions' p and metals' d shells, and the gap", "method": {"name": "ACBN0, starting from the crystal as relaxed in r²SCAN+rVV10", "program": "Octopus 16.4", "in_general": "ACBN0 gives most anions' p shells and most metals' filled or filling d shells a U, from their Hartree–Fock energy, self-consistently in PBEsol without spin–orbit coupling. Its orbitals aren't orthogonalised, which can change gaps by 1 eV. A magnet starts from its ground state's order, and its orbitals' states aren't searched. On 67 crystals, four magnetic, our tests missed measured gaps by 0.5 eV on average, and by up to 2.4. Our own scripts read the gaps from them."}, "notes": ["Its times may leave out other runs that it had begun."], "structure": {"origin_choice": 2, "cell": {"a": 15.015, "c": 12.819}, "sites": [["Cs", "16f", 0.1164, 0.3664, 0.125], ["Pd", "8a", 0, 0.25, 0.375], ["Se", "32g", 0.0295, 0.0902, 0.8856], ["Se", "32g", 0.0953, 0.0031, 0.343]], "relaxed_in": "r²SCAN+rVV10", "starting_structure": "a calculated one from the Materials Project"}, "notes_on_the_results": {"notes": ["The calculation was stopped at our limit on time or memory, which doesn't show that ACBN0 fails here."]}, "run_times": {"this_calculation": ["Octopus, PBEsol ACBN0 self-consistent DFT+U ground state, unfinished (44 atoms, 2×2×2 k-mesh, 74×74×74 real-space grid): 9.8 h on 60 vCPUs (Intel Xeon)."]}}